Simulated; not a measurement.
{"formula": "Ba2IrCu", "space_group": "Amm2", "property": "Mössbauer parameters", "of": {"nucleus": "193Ir"}, "method": {"name": "r²SCAN", "program": "dft", "known_error": "These runs use's own PAW data, which differ from the ground state's."}, "notes": ["Spin–orbit coupling is left out, which can move the gradients at and beside Ir. In our tests it moved some heavy elements' by next to nothing, and Bi's in Bi₂Se₃ by over half."], "caution": "The crystal's structure or ground state is in some doubt; see the notes after the results.", "structure": {"cell": {"a": 4.663, "b": 4.725, "c": 10.772}, "sites": [["Ba", "2a", 0, 0, 0], ["Ba", "2b", 0.5, 0, 0.2904], ["Ir", "2a", 0, 0, 0.6793], ["Cu", "2b", 0.5, 0, 0.605]], "relaxed_in": "r²SCAN", "starting_structure": "a calculated one from the Alexandria database"}, "values": {"sites": {"Ir": {"isomer_shift_mm_per_s": 1.76, "quadrupole_splitting_mm_per_s": -3.8, "Vzz_1e21_V_per_m2": -23.3, "asymmetry": 0.6, "Vzz_axis": "along a"}}}, "ground_state": {"method": "r²SCAN", "program": "dft", "energy_above_hull_meV_per_atom": 68, "magnetic_order": "none"}, "notes_on_the_results": {"notes": ["The parameters are for atoms at rest. Velocities are for the γ ray of 73 keV. The splitting has the sign of eQVzz, for the ground level's tabulated quadrupole moment Q of +751 mb (Stone, IAEA, INDC(NDS)-0833, 2021).", "By Löwdin's projections in the DFT code, Ir's d orbitals hold 8.34 electrons, and dxy + dx²−y² − (dxz + dyz)/2 − dz² is +0.12, with z along the axis of Vzz. These counts move charge from anions to cations, so they compare only between sites with like neighbours, and to about 0.03 electron. A positive imbalance makes Vzz more positive, but uneven p orbitals, which aren't counted, often outweigh it.", "The isomer shift is against Ir metal, from the density at the nucleus by a straight line that is fitted to the measured shifts of 7 sites. So few sites make the known error itself unsure, and five of them are complex ions, which we calculated in salts of our own choice.", "The remaining notes are on the crystal's structure and ground state.", "Another structure of this formula, one from OQMD in space group R3m, lies 61 meV per atom below the crystal.", "Spin–orbit coupling takes the ground state's density of states at the Fermi level from 0.24 to 0.35 per eV per atom."]}, "run_times": {"this_property": ["r²SCAN single point with electric field gradients (4 atoms, 8,712 k-points): 6.2 min on 4 vCPUs (Intel Xeon).", "r²SCAN single point with electric field gradients on a coarser k-mesh as a check (4 atoms, 3,360 k-points): 2.1 min on 4 vCPUs (Intel Xeon).", "r²SCAN single point (4 atoms, 1,792 k-points): 87 s on 4 vCPUs (Intel Xeon).", "Together these used 39 vCPU-minutes."]}}